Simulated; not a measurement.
{"formula": "TaVMo2", "space_group": "P4/mmm", "property": "Bader charges", "method": {"name": "r²SCAN, with Bader's analysis of the density", "program": "our DFT code", "known_error": "In our tests on over 100 crystals, our DFT code's and VASP's mean charges of an element differed by 0.01 e in the median, and by about 0.3 e at most, in perchlorates, where our DFT code's match a calculation with all the electrons."}, "notes": ["A Bader charge is not an oxidation state: in a salt it's usually smaller, and in an alloy it also counts how the atoms share the space.", "Our own script averages the atoms' charges, and gives any maximum of the density on a bond between two like atoms of a non-metal or metalloid to those atoms.", "Electrons between the atoms, as in an electride, count as an atom's unless the density has a maximum there.", "The values leave out spin–orbit coupling."], "structure": {"cell": {"a": 3.143, "c": 6.278}, "sites": [["Ta", "1a", 0, 0, 0], ["V", "1b", 0, 0, 0.5], ["Mo", "2h", 0.5, 0.5, 0.2603]], "relaxed_in": "r²SCAN", "starting_structure": "a calculated one from the Alexandria database"}, "values": {"mean_charges_e": {"Ta": 0.51, "V": 0.67, "Mo": -0.59}, "mean_basin_volumes_Å3": {"Ta": 15.2, "V": 11.1, "Mo": 17.9}}, "ground_state": {"method": "r²SCAN", "program": "our DFT code", "energy_above_hull_meV_per_atom": 41, "magnetic_order": "none"}, "run_times": {"this_property": ["Our DFT code, r²SCAN single point with Bader charges (4 atoms, 3,388 k-points): 20 s on 4 vCPUs (AMD EPYC)."]}}